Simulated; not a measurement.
{"formula": "MgRhAu", "space_group": "Cm", "property": "optical response and colour of a metal", "method": {"name": "r²SCAN", "program": "dft", "known_error": "In our tests on 21 metals, its reflectance near 633 nm missed the measured one by 4 percentage points in the median, but by 19 to 28 in copper, TiN and AuAl₂, and in an earlier test by 38 in VN."}, "notes": ["The spectrum is that of independent particles, without local fields or spin–orbit coupling. The free electrons' damping isn't calculated, but taken as 0.1 eV. The transitions between bands are smeared by 0.1 eV, and their lifetimes, which would smooth peaks and dips, are left out.", "A reflectance is a flat surface's at normal incidence, and the colour is that of its mirror reflection in daylight. They and ε are means over polarisations. The film is free-standing and has that mean ε, and the sunlight is AM1.5G. The sphere is far smaller than the wavelength, and a value for a range is a mean over photon energy.", "r²SCAN puts the filled d bands of Au too high, so any transitions from them begin too low, in a true metal by some tenths of an eV.", "The lowest plasmon is taken as the first energy at which ε₁ rises through zero with an ε₂ under 2, or under 5 if that zero is sharp."], "structure": {"cell": {"a": 8.65, "b": 4.053, "c": 5.57, "beta": 104.31}, "sites": [["Mg", "2a", 0, 0, 0], ["Mg", "2a", 0.3176, 0, 0.6465], ["Rh", "2a", 0.328, 0, 0.1388], ["Rh", "2a", 0.6616, 0, 0.8233], ["Au", "2a", 0.6587, 0, 0.3141], ["Au", "2a", 0.9896, 0, 0.5005]], "relaxed_in": "r²SCAN", "starting_structure": "a calculated one from the Open Quantum Materials Database"}, "values": {"unscreened_plasma_energy_of_free_electrons_eV": 4.77, "least_unscreened_plasma_energy_over_polarisations_eV": 4.39, "polarisation_of_plasmon_and_onset": "in the direction in which the crystal conducts best", "lowest_plasmon_eV": null, "interband_onset_eV": null, "reflectance_percent": {"450 nm": 53, "550 nm": 53, "633 nm": 56, "650 nm": 56}, "permittivity_at_633_nm": {"ε1": -3.8, "ε2": 16}, "interband_ε2": {"0.5 eV": 74, "0.75 eV": 49, "1 eV": 35, "1.25 eV": 26, "1.5 eV": 20, "2 eV": 16, "3 eV": 12, "5 eV": 5.4}, "plasmonic_quality_−ε1/ε2_at_633_nm": 0.23, "colour_CIELAB": {"L*": 78, "a*": 1, "b*": 1, "C*": 2}, "sunlight_absorbed_by_an_opaque_piece_percent": 37, "daylight_through_a_10_nm_film_percent": 27, "width_of_hyperbolic_range_eV": 0.0, "absorption_of_a_small_sphere_in_water_um2_per_um3": {"400 to 700 nm": 18, "700 to 1350 nm": 5.6}, "mean_interband_ε2_from_800_to_2500_nm": 38}, "ground_state": {"method": "r²SCAN", "program": "dft", "energy_above_hull_meV_per_atom": 76, "magnetic_order": "none"}, "notes_on_the_results": {"notes": ["The free electrons' plasma energy is 4.77 eV (5.4 along b, 4.5 at 28° from a and 4.4 at 14° from c). The plasmon is given for light polarised in the direction in which the crystal conducts best. That polarisation's ε₁ first rises through zero at 8.20 eV, but with an ε₂ of 2.9 that is too damped to count as a plasmon. With such a loss a zero counts only if its width is under a fifth of its energy, and this one's width is more than that energy. That polarisation has no plasmon up to 24 eV.", "For light polarised in the direction in which the crystal conducts best, the ε₂ of the transitions between bands is already over 1 at 0.3 eV, the lowest energy that is looked at, so no onset is given.", "At 633 nm, depending on the polarisation, the reflectance runs from 52 to 62%, a contrast of 10 points.", "The absorption of a small sphere of it in water has no strong, clear peak between 0.5 and 5 eV, but rises to 90 μm² per μm³ by 5 eV. The sphere's plasmon needs ε₁ near −3.5 and a small ε₂.", "From 7.82 eV to 8 eV, the highest that is looked at, ε₁ is negative for one polarisation and positive for another. But to count as hyperbolic it has to be larger in size than ε₂ in both, and no such range is 0.05 eV wide. Within that stretch it comes nearest at 7.99 eV, where ε is −0.40 + 3.0i at 30° from a and 0.07 + 3.1i at 44° from c."]}, "run_times": {"this_property": ["r²SCAN single point with independent-particle optics (6 atoms, 648 k-points, 324-point k-mesh for the optics, 88 bands, k·p interpolation between the k-points): 1.9 min on 4 vCPUs (AMD EPYC)."]}}